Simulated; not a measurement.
{"formula": "Mn3(AsO4)(OH)4", "space_group": "Pnma", "property": "effective masses", "method": {"name": "r²SCAN+U without spin–orbit coupling or phonons, as the bare bands' conductivity masses, averaged over each edge's carriers at 300 K", "program": "The DFT code and BoltzTraP2 26.3.1"}, "notes": ["A carrier's mass is the harmonic mean over directions.", "The distance to the next band is the least at one k-point, among the states within 0.1 eV of the edge.", "The moments are held in their order, which a real crystal may have lost at 300 K. Another order, even of nearly the same energy, can halve or double a heavy mass.", "Values are capped at 50 mₑ. A heavier mass is only rough, and the interpolation's noise can make it far too light.", "These masses can depend strongly on the U, and with the same U two codes differed by a quarter in one of our tests. Real carriers in such a crystal may hop as small polarons, which are left out.", "Coordinates of k are in the reciprocal axes of the conventional cell.", "The remaining notes are on the crystal's structure and ground state.", "In our tests on oxides of divalent Mn or Ni, the gap in r²SCAN with a U was mostly too narrow, by up to 1.8 eV.", "r²SCAN+U can choose the wrong magnetic order, or give one to a crystal that really has none."], "caution": "Some of these results are doubtful; see the notes after them.", "values": {"electron_mass_mₑ": 26, "electron_masses_by_direction_mₑ": {"along c": 9.6, "along a": "over 50", "along b": "over 50"}, "electron_density_of_states_mass_mₑ": 17, "effective_density_of_conduction_states_at_300_K_per_cm3": 1.8e+21, "conduction_bottom_at": "zone-boundary point k = (0.5, 0, 0.5)", "distance_to_the_next_conduction_band_of_its_spin_eV": 0.0, "hole_mass_mₑ": 30, "hole_masses_by_direction_mₑ": {"along a": 15, "along c": 31, "along b": "over 50"}, "hole_density_of_states_mass_mₑ": 14, "effective_density_of_valence_states_at_300_K_per_cm3": 1.3e+21, "valence_top_at": "Γ", "distance_to_the_next_valence_band_of_its_spin_eV": 0.0}, "structure": {"cell": {"a": 9.513, "b": 13.084, "c": 5.371}, "sites": [["Mn", "4a", 0, 0, 0], ["Mn", "8d", 0.0228, 0.1305, 0.4849], ["H", "8d", 0.1762, 0.1357, 0.0505], ["H", "8d", 0.2003, 0.522, 0.6966], ["As", "4c", 0.3489, 0.25, 0.5247], ["O", "4c", 0.1707, 0.25, 0.5546], ["O", "4c", 0.3995, 0.25, 0.2206], ["O", "8d", 0.0901, 0.6441, 0.1708], ["O", "8d", 0.0991, 0.5053, 0.6883], ["O", "8d", 0.143, 0.0821, 0.1592]], "relaxed_in": "r²SCAN+U (U = 1.7 eV on Mn)", "starting_structure": "a measured one from the Crystallography Open Database"}, "ground_state": {"method": "r²SCAN+U", "program": "dft", "energy_above_hull_meV_per_atom": 0, "magnetic_order": "antiferromagnetic"}, "notes_on_the_results": {"notes": ["Electrons, whose edge lies at the zone-boundary point k = (0.5, 0, 0.5): 9.62 mₑ along c, 86 along a and 25000 along b, with a harmonic mean of 25.9. Their density-of-states mass, with all bands and valleys, is 17.3 mₑ. Two bands of one spin meet at the edge, to within 5 meV.", "Holes, whose edge lies at Γ: 15.0 mₑ along a, 30.8 along c and 530 along b, with a harmonic mean of 29.7. Their density-of-states mass, with all bands and valleys, is 13.8 mₑ. At the edge's own wavevector, the next band of its spin lies 0.10 eV lower. Among the states within 0.1 eV of the edge, that vertical distance falls to zero.", "The gap of these bands, 1.62 eV, is well under HSE06's, 2.98, but HSE06 can overstate the gaps of such compounds, so either may be the nearer."], "on_the_method": {"known_error": "We have no test on magnets or on bands as narrow as its electrons' and holes', whose masses depend strongly on the functional and the U, and whose real carriers often hop as small polarons."}}, "run_times": {"this_property": ["r²SCAN+U single point with band energies, 7 runs (64 atoms, 60 k-points, spin-polarised): from 34 s (bands at 1 k-point) to 4.6 min (bands at 160 k-points) on 16 vCPUs (AMD EPYC), summing to 17 min.", "BoltzTraP2, band interpolation and Boltzmann transport (64 atoms, 16 bands, 95 irreducible k-points): 5 s on 4 vCPUs (AMD EPYC).", "Together these used 4.5 vCPU-hours."]}}